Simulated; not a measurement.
{"formula": "La8RuIrPt2", "space_group": "P2/m", "property": "Mössbauer parameters", "of": {"nucleus": "193Ir"}, "method": {"name": "r²SCAN", "program": "dft", "known_error": "These runs use's own PAW data, which differ from the ground state's."}, "notes": ["Spin–orbit coupling is left out, which can move the gradients at and beside Ir and Pt. In our tests it moved some heavy elements' by next to nothing, and Bi's in Bi₂Se₃ by over half."], "structure": {"cell": {"a": 6.519, "b": 8.736, "c": 6.977, "beta": 92.38}, "sites": [["La", "2m", 0.3696, 0, 0.2495], ["La", "2n", 0.3718, 0.5, 0.251], ["La", "4o", 0.1331, 0.2464, 0.7741], ["Ru", "1a", 0, 0, 0], ["Ir", "1b", 0, 0.5, 0], ["Pt", "2l", 0.5, 0.25, 0.5]], "relaxed_in": "r²SCAN", "starting_structure": "a calculated one from the Alexandria database"}, "values": {"sites": {"Ir": {"isomer_shift_mm_per_s": 3.56, "quadrupole_splitting_mm_per_s": 3.57, "Vzz_1e21_V_per_m2": 22.1, "asymmetry": 0.53, "Vzz_axis": "along b"}}}, "ground_state": {"method": "r²SCAN", "program": "dft", "energy_above_hull_meV_per_atom": 46, "magnetic_order": "none"}, "notes_on_the_results": {"notes": ["The parameters are for atoms at rest. Velocities are for the γ ray of 73 keV. The splitting has the sign of eQVzz, for the ground level's tabulated quadrupole moment Q of +751 mb (Stone, IAEA, INDC(NDS)-0833, 2021).", "By Löwdin's projections in the DFT code, Ir's d orbitals hold 8.07 electrons, and dxy + dx²−y² − (dxz + dyz)/2 − dz² is 0.00, with z along the axis of Vzz. These counts move charge from anions to cations, so they compare only between sites with like neighbours, and to about 0.03 electron. A positive imbalance makes Vzz more positive, but uneven p orbitals, which aren't counted, often outweigh it.", "The isomer shift is against Ir metal, from the density at the nucleus by a straight line that is fitted to the measured shifts of 7 sites. So few sites make the known error itself unsure, and five of them are complex ions, which we calculated in salts of our own choice."]}, "run_times": {"this_property": ["r²SCAN single point with electric field gradients (12 atoms, 490 k-points): 2.7 min on 4 vCPUs (Intel Xeon).", "r²SCAN single point with electric field gradients on a coarser k-mesh as a check (12 atoms, 224 k-points): 2.8 min on 4 vCPUs (Intel Xeon).", "r²SCAN single point (12 atoms, 224 k-points): 35 s on 16 vCPUs (Intel Xeon).", "Together these used 31 vCPU-minutes."]}}